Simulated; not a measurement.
{"formula": "MnCuZn6", "space_group": "P4/mmm", "property": "relaxed structure and formation energy", "method": {"name": "r²SCAN", "program": "dft", "known_error": "On magnetic metals in our tests, it missed measured formation enthalpies by 0.08 eV per atom and volumes by 2% on average. Its competing phases and elements may have used any of our builds. Put on one zero, their energies agreed within 0.13 meV per atom in nine of ten, but about one magnetic run in fifty ended in another state."}, "notes": ["A learned potential took the relaxation's first steps, and DFT finished it. No distortion of lower symmetry was looked for, except any that an order of spins or orbitals brings, so the crystal may be unstable against one.", "The hull is built from a list of measured and predicted phases of these elements, in the same method. Most of those were relaxed by a learned potential and then loosely by DFT, which in a few left the potential's cell as it was.", "In our tests the cohesive energies of 22 transition metals missed by 0.4 eV per atom on average, and a compound carries its elements' errors in proportion.", "The states at the Fermi level are averaged over about 0.1 eV.", "A label such as Zn1 counts that element's sites, in the structure's order.", "The formation energy is relative to antiferromagnetic δ-Mn (lower in r²SCAN than its usual form), fcc Cu and hcp Zn.", "Our list of phases has no other structure of this formula, so none was compared.", "r²SCAN can give a metal moments that are too large, or that the real one lacks, and can choose the wrong order."], "values": {"formation_energy_eV_per_atom": -0.068, "energy_above_hull_meV_per_atom": 27, "cohesive_energy_eV_per_atom": 2.06, "band_gap_eV": 0.0, "states_at_fermi_level_per_eV_per_atom": 0.27, "unenhanced_sommerfeld_coefficient_mJ_per_K2_per_mol_of_atoms": 0.64, "density_g_per_cm3": 7.85, "volume_Å3_per_atom": 13.51, "magnetic_order": "ferromagnetic", "kind_of_order_is_decided_in_this_method": true, "net_moment_μB_per_formula_unit": 3.47, "dimensions_of_bonding": 3, "is_polar": false, "nearest_neighbours_Å": {"Cu–Zn": 2.6, "Zn–Zn": 2.6, "Mn–Zn": 2.66}, "neighbours": {"Mn": "12 Zn (8 at 2.66 and 4 at 2.77 Å) [cuboctahedron]", "Cu": "12 Zn (8 at 2.60 and 4 at 2.77 Å) [cuboctahedron]", "Zn1": "8 Zn at 2.66 Å and 4 Mn at 2.77 Å [cuboctahedron]", "Zn2": "8 Zn at 2.60 Å and 4 Cu at 2.77 Å [cuboctahedron]", "Zn3": "2 Cu at 2.60 Å, 8 Zn (2 at 2.60, 2 at 2.66 and 4 at 2.77 Å) and 2 Mn at 2.66 Å [cuboctahedron]"}, "shortest_distances_of_other_pairs_Å": {"Mn–Cu": 3.52, "Mn–Mn": 3.92, "Cu–Cu": 3.92}, "lowest_mixture_of_other_formulas": [{"formula": "MnZn3", "space_group": "Pm-3m", "share_of_atoms": 0.5, "formation_energy_eV_per_atom": -0.101, "structure_is_from": "the Materials Project"}, {"formula": "Cu17Zn35", "space_group": "P1", "share_of_atoms": 0.309, "formation_energy_eV_per_atom": -0.115, "structure_is_from": "the Materials Project"}, {"formula": "CuZn7", "space_group": "P-6m2", "share_of_atoms": 0.191, "formation_energy_eV_per_atom": -0.048, "structure_is_from": "Alexandria"}], "energy_above_that_mixture_meV_per_atom": 27}, "structure": {"cell": {"a": 3.92, "c": 7.034}, "sites": [["Mn", "1a", 0, 0, 0], ["Cu", "1b", 0, 0, 0.5], ["Zn", "1c", 0.5, 0.5, 0], ["Zn", "1d", 0.5, 0.5, 0.5], ["Zn", "4i", 0, 0.5, 0.2565]], "relaxed_in": "r²SCAN", "before_relaxation": {"source": "a calculated one from the Alexandria database", "space_group": "P4/mmm", "cell": {"a": 3.888, "c": 7.414}, "sites": [["Mn", "1a", 0, 0, 0], ["Cu", "1b", 0, 0, 0.5], ["Zn", "1c", 0.5, 0.5, 0], ["Zn", "1d", 0.5, 0.5, 0.5], ["Zn", "4i", 0, 0.5, 0.2526]]}}, "notes_on_the_results": {"notes": ["The relaxed crystal is itself among the listed phases, one from Alexandria."]}, "run_times": {"relaxation_and_ground_state": ["The learned potential PET-OMat, first guess at the structure, which DFT may not use (8 atoms): 6 s on 4 vCPUs (AMD EPYC).", "r²SCAN single point, 11 runs (spin-polarised): from 9 s (8 atoms, 384 k-points, light settings) to 50 s (16 atoms, 392 k-points) on 4 vCPUs, summing to 3.8 min.", "r²SCAN single point, 3 runs (spin-polarised, light settings): from 12 s (16 atoms, 150 k-points) to 21 s (16 atoms, 192 k-points) on 16 vCPUs (AMD EPYC), summing to 52 s.", "r²SCAN single point (32 atoms, 200 k-points, spin-polarised): 4 s on one H100 GPU.", "r²SCAN relaxation, 3 runs (spin-polarised): from 11 s (8 atoms, 384 k-points, 9 steps) to 56 s (16 atoms, 392 k-points, 9 steps) on 16 vCPUs, summing to 1.7 min.", "r²SCAN relaxation (16 atoms, 196 k-points, spin-polarised, 7 steps): 4 s on one H100 GPU.", "r²SCAN relaxation, 3 runs (spin-polarised): from 27 s (16 atoms, 192 k-points, 4 steps) to 2.9 min (32 atoms, 98 k-points, 6 steps) on 4 vCPUs (Intel Xeon), summing to 4.2 min.", "r²SCAN single point with band energies (8 atoms, 800 k-points, bands at 205 k-points, spin-polarised): 25 s on 4 vCPUs (Intel Xeon 6975P-C).", "Together these used 75 vCPU-minutes and 8 s of an H100."]}}